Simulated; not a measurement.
{"material": "amorphous Ge₄₄As₆Te₅₀", "nominal_atomic_percent": {"As": 6.0, "Ge": 44.0, "Te": 50.0}, "how_its_cells_were_made": "A learned potential (a NEP) cooled 6 melts of about 100 atoms (starting temperature 1200 K) at 0.7 K/ps, under 0.3 GPa, and another, PET-MAD, annealed them. VASP, in r²SCAN+rVV10 without spin, then relaxed each glass's atoms and volume at 0 K. The melts were cooled under a load, which was chosen to bring six trial glasses near their measured densities. So fast a quench leaves more disorder than a real glass has, and the composition may really crystallise or unmix.", "cell": "Number 3 of 6. One cell's values scatter about the glass's.", "atoms_in_the_cell": {"As": 6, "Ge": 44, "Te": 50}, "structure": {"method": "A learned potential's quench, last relaxed in r²SCAN+rVV10 by our DFT code.", "cubic_cell_side_angstrom": 14.6, "positions_angstrom": {"As": [[8.08, 9.4, 6.7], [13.55, 3.49, 5.08], [8.27, 13.36, 7.93], [10.39, 9.59, 7.52], [13.07, 6.65, 14.53], [0.59, 4.3, 11.3]], "Ge": [[3.6, 11.08, 2.91], [6.61, 8.93, 13.93], [12.7, 3.88, 11.59], [9.65, 1.28, 10.46], [0.35, 13.89, 9.35], [9.66, 9.89, 12.96], [5.3, 11.51, 12.08], [7.63, 2.99, 2.72], [13.43, 10.41, 1.25], [5.69, 2.69, 10.04], [7.48, 1.71, 13.63], [13.07, 0.26, 10.93], [8.01, 8.79, 4.23], [4.97, 8.91, 5.71], [2.03, 3.08, 8.05], [11.1, 13.22, 14.54], [2.36, 7.5, 1.94], [13.98, 11.98, 3.48], [9.84, 5.31, 4.09], [3.02, 11.44, 13.58], [11.32, 7.72, 6.27], [4.29, 14.22, 12.4], [0.26, 3.85, 0.9], [10.49, 14.05, 4.94], [5.79, 3.5, 13.5], [1.79, 9.65, 8.52], [9.56, 8.24, 9.41], [4.86, 1.03, 6.93], [11.2, 1.33, 14.31], [1.5, 10.95, 6.43], [13.51, 8.98, 13.71], [7.47, 0.95, 6.97], [0.9, 2.25, 6.01], [11.87, 9.27, 11.93], [7.76, 11.75, 6.09], [14.43, 8.4, 9.61], [6.28, 9.12, 9.4], [7.11, 6.42, 1.77], [0.45, 6.19, 13.0], [2.47, 13.31, 6.28], [3.98, 1.35, 1.1], [2.57, 2.42, 4.19], [0.17, 4.74, 3.26], [13.46, 5.22, 6.87]], "Te": [[4.55, 3.75, 7.62], [12.48, 14.33, 3.3], [13.88, 12.96, 0.27], [2.5, 9.22, 4.64], [9.01, 12.22, 3.85], [12.05, 2.33, 9.43], [1.07, 8.59, 12.11], [5.47, 4.24, 1.41], [4.95, 8.8, 11.86], [3.49, 2.2, 13.16], [10.81, 13.48, 7.52], [1.9, 13.12, 3.63], [14.06, 7.19, 2.4], [7.93, 0.7, 1.34], [0.81, 5.35, 8.86], [3.86, 8.08, 8.08], [10.89, 5.37, 7.42], [13.94, 7.7, 6.16], [7.2, 6.12, 4.48], [5.17, 11.64, 5.7], [2.59, 5.06, 4.28], [1.37, 1.63, 1.94], [9.18, 1.73, 5.07], [13.64, 1.76, 13.11], [12.88, 10.57, 9.92], [5.28, 8.38, 1.54], [1.78, 10.08, 1.01], [6.41, 4.96, 11.46], [7.45, 11.43, 13.9], [2.63, 11.92, 9.71], [11.04, 13.34, 11.77], [4.39, 13.34, 0.45], [13.54, 11.04, 5.96], [14.49, 14.54, 6.71], [8.06, 2.87, 8.7], [7.55, 6.7, 8.84], [8.67, 7.46, 13.34], [10.65, 10.39, 0.85], [11.57, 2.79, 1.98], [2.41, 5.52, 0.0], [2.0, 1.31, 9.94], [6.91, 14.59, 11.8], [11.26, 6.93, 10.94], [9.65, 2.96, 12.7], [8.61, 10.47, 10.41], [5.42, 12.15, 9.42], [0.81, 12.52, 12.52], [4.93, 1.36, 4.25], [9.6, 4.74, 1.39], [10.59, 7.99, 3.76]]}}, "density": {"method": "The volume that VASP's r²SCAN+rVV10 gave after the learned potential's quench.", "known_error": "It was about 4% under the measured density in 32 chalcogenide glasses and films.", "g_per_cm3": 5.35}, "thermal_conductivity": {"method": "Calculated by the harmonic theory of Allen and Feldman, in r²SCAN+rVV10 without spin, by our plane-wave PAW DFT code. That relaxed the cell's atoms again at its volume, to 0.003 eV/Å, and found its force constants by perturbation theory, at 300 eV and Γ. They were interpolated to 4×4×4 wavevectors. The long-ranged forces of the Born charges are left out in this cell, where the filled and empty levels at that k-point, which may be a defect's, lie within 0.5 eV, and the levels there are smeared by 0.05 eV. A mode's diffusivity sums its couplings to the others by the heat flux, and we gave that sum's delta function a Gaussian's standard deviation of 0.34 meV, which is four spacings of the lower half of the modes. The modes have Bose–Einstein statistics, and the structure is frozen at every temperature. Anharmonicity, the long free paths of sound waves, any electrons' heat and a film's interfaces are left out.", "known_error": "It usually reads low, and it failed its check on changes. For about 35 chalcogenide glasses and films at room temperature, it gave a median of about 0.75 of the measured value, and 0.6 to 1.15 for eight in ten. Most bulk selenides read about 0.7, as did Ge₂Sb₂Te₅, the best-measured film, while one laboratory's films and two Te-rich glasses mostly read high. It followed the changes among bulk Ge–Ga–Se glasses, but among like tellurides it did worse than assuming none. Other temperatures are unchecked, and many such glasses soften or crystallise below 600 K.", "at_300_k_w_per_m_k": 0.152, "along_x_y_and_z_at_300_k_w_per_m_k": [0.148, 0.142, 0.167], "by_temperature_w_per_m_k": {"100 K": 0.142, "150 K": 0.148, "200 K": 0.15, "250 K": 0.152, "300 K": 0.152, "400 K": 0.153, "500 K": 0.153, "600 K": 0.153}}, "run_times": ["r²SCAN+rVV10 relaxation, perturbation theory and Allen–Feldman sums in our DFT code (100 atoms): 1,036 s on 16 vCPUs (AMD EPYC)."]}